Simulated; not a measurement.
{"formula": "Cu2MgSnSe4", "space_group": "P-42m", "property": "electric field gradients and quadrupole couplings", "method": {"name": "r²SCAN", "program": "dft", "known_error": "In our tests on 74 crystals, 83 quadrupole couplings of various elements lay typically 10% from the measured ones, and within 25% four times in five, though small ones can be far off."}, "notes": ["The gradients are for atoms at rest. Vzz is the tensor's principal value of largest size. A coupling is the size of eQVzz/h, for the isotope's tabulated quadrupole moment Q (Stone, IAEA, INDC(NDS)-0833, 2021).", "Spin–orbit coupling is left out, which can move the gradients at and beside Sn. In our tests it moved some heavy elements' by next to nothing, and Bi's in Bi₂Se₃ by over half.", "The remaining notes are on the crystal's structure and ground state.", "r²SCAN puts Cu's and Ag's filled d levels too high, so such a compound's gap is typically 0.6 to 1.1 eV too narrow, and can close."], "caution": "Some of these results are doubtful; see the notes after them.", "structure": {"cell": {"a": 5.795, "c": 5.714}, "sites": [["Cu", "2e", 0.5, 0, 0], ["Mg", "1b", 0.5, 0.5, 0.5], ["Sn", "1c", 0, 0, 0.5], ["Se", "4n", 0.2518, 0.2518, 0.2259]], "relaxed_in": "r²SCAN", "starting_structure": "a calculated one from the Open Quantum Materials Database"}, "values": {"sites": {"Cu": {"Vzz_1e21_V_per_m2": 1.83, "asymmetry": 0.38, "Vzz_axis": "at right angles to c", "isotope": "63Cu", "quadrupole_coupling_size_MHz": 9.72, "highest_NQR_line_MHz": 4.97}, "Mg": {"Vzz_1e21_V_per_m2": 0.07, "asymmetry": 0.0, "isotope": "25Mg", "quadrupole_coupling_size_MHz": 0.335, "highest_NQR_line_MHz": 0.101}, "Sn": {"Vzz_1e21_V_per_m2": 0.26, "asymmetry": 0.0}, "Se": {"Vzz_1e21_V_per_m2": 28.4, "asymmetry": 0.17}}}, "ground_state": {"method": "r²SCAN", "program": "dft", "energy_above_hull_meV_per_atom": 25, "magnetic_order": "none"}, "notes_on_the_results": {"notes": ["By Löwdin's projections, Cu's d orbitals hold 9.82 electrons, and dxy + dx²−y² − (dxz + dyz)/2 − dz² is +0.04, with z along the axis of Vzz. These counts move charge from anions to cations, so they compare only between sites with like neighbours, and to about 0.03 electron. A positive imbalance makes Vzz more positive, but uneven p orbitals, which aren't counted, often outweigh it.", "At Mg, Sn and Se, a coarser mesh of k-points may change the gradient by up to a quarter, or by 0.04 × 10²¹ V/m² where it is small."]}, "run_times": {"this_property": ["r²SCAN single point with electric field gradients (8 atoms, 1,960 k-points): 23 s on 16 vCPUs (AMD EPYC).", "r²SCAN single point with electric field gradients (8 atoms, 972 k-points): 35 s on 4 vCPUs (AMD EPYC).", "r²SCAN single point (8 atoms, 432 k-points): 31 s on 4 vCPUs (AMD EPYC).", "Together these used 11 vCPU-minutes."]}}